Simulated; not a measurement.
{"title": "On HfF₄(100) with one added HfF₄ unit, one Hf atom takes 3 H in exchange for the surface's halide", "sort": "ligand exchange", "process": "A model of a step in thermal atomic layer etching. Materials and reagents are varied systematically, so this pair needn't be a known or workable etch.", "surface": "HfF₄(100) with one added HfF₄ unit. The reacting atom is the added Hf. As prepared it has 6 F as neighbours, of which 2 F are terminal. But the starting surface here is a rebuilt form that a search found, 0.09 eV below the prepared one in r²SCAN+rVV10, in which the Hf atom has 6 F as neighbours.", "notation": "Each energy is that of its equation's right side less the left, so it's negative where energy is released. What isn't in square brackets is a gas.", "series": [{"series": "On fluorides and fluorinated surfaces, a metal atom takes 3 H in exchange for the surface's halide", "what_changes": "the surface", "here": "HfF₄(100) with one added HfF₄ unit"}, {"series": "On surfaces of HfF₄, a metal atom takes 3 H in exchange for the surface's halide", "what_changes": "the face or the site", "here": "HfF₄(100) with one added HfF₄ unit"}, {"series": "On HfF₄(100) with one added HfF₄ unit, one Hf atom takes 3 of an anionic ligand in exchange for the surface's halide", "what_changes": "the ligand", "here": "H"}, {"series": "On HfF₄(100) with one added HfF₄ unit, one Hf atom takes one H after another", "what_changes": "their number", "here": 3}], "method": {"slab": "The slab was cut from the crystal, at r²SCAN+rVV10's lattice, as a stoichiometric and nonpolar one whose ending the learned potential PET-MAD chose. Both its sides were relaxed in r²SCAN+rVV10 before its lowest atoms were held. One formula unit was then put on top, in the lowest place that the potential found, as a model of a rough surface. A search with that potential then led to a lower form of its top, which DFT confirmed and relaxed. For this record DFT relaxed all but the 54 held atoms of the slab's 165 (Hf₃₃F₁₃₂), in a periodic cell of 12.51 by 12.51 Å at 104° (1.52 nm²) that is 35 Å high.", "dft": "Plane-wave PAW DFT in our DFT code, with a cutoff of 570 eV (around which the plane waves fade out), the Γ point alone, Gaussian smearing of 0.02 eV and a dipole correction. Each gas is one molecule in a box, at the same cutoff. Structures were converged on r²SCAN+rVV10's own forces, to 0.03 eV/Å unless a doubt says otherwise, by our optimiser, in which a learned potential only chooses the next point. Each energy is then a single point with a search for lower electronic states, magnetic ones included. The values in HSE06-D3(BJ), rev-vdW-DF2, RPBE and ωB97M-V are such single points on r²SCAN+rVV10's structures, and not those methods' own minima or saddles. RPBE has no dispersion term, so can put a state that dispersion binds, as it does a large adsorbed molecule, far too high.", "search": "Each changed surface was searched with the potential PET-MAD-S 1.6, learned from r²SCAN without spin, with D3(BJ) added, in 480 to 528 relaxations from random starts, short hot dynamics, ligands placed anew and hops of anions. Only forms in which every ligand is whole and bonded to the reacting atom, and no other metal atom has moved by over 1.6 Å, were counted. Those counts include a deeper search, from new starts and with more moves of anions, for the surface with 2 H on its Hf atom and 2 F fewer, the surface with 3 H on its Hf atom and 3 F fewer and the surface without its Hf atom and 4 F. The vacancy was also searched without the limit on moves, which gained 0.1 eV at most. More starts were then made from these states' forms and their relatives' (with other ligands, or more or fewer, on this slab or a like one), and most were first relaxed and ranked with a second learned potential. Such a start led DFT to the given form of [the starting surface], [the surface with 2 H on its Hf atom and 2 F fewer] and [the surface with 3 H on its Hf atom and 3 F fewer]. This record's counts and times leave out that ranking, and the starts that weren't kept. Molecules' shapes and spins were searched with the learned potential OrbMol-v2. DFT relaxed the lowest one or few of each, and its own lowest is given. A lower form may exist.", "crystal": "The bulk crystal is HfF₄ in the space group C2/c, relaxed in r²SCAN+rVV10, with a 3×3×4 mesh of k-points."}, "known_errors": ["This sort missed our check against the temperatures at which chlorosilanes and TiCl₄ begin to etch fluoride powders, which tests only an order. Over 17 cases, the energy of an atom's whole removal from one flat face in r²SCAN+rVV10 put 28 of 38 like pairs (74%) in the measured order, where the mark was 75% and chance gives 50%. Those cases rest on seven slabs, and no other ligand or sort of surface was tested.", "A search with twice the effort and another seed led DFT to a form of one of the changed surfaces over 0.1 eV lower in 11 of 46 repeated cases (by up to 1.33 eV). Those repeats were made without any deeper search. On halides, slabs with 1.5 to 2.1 times the atoms changed 12 cases' energies by 0.076 eV on average (2.1% of their mean size), and by at most 0.22. VASP, on the same structures and where it found the same total moments, changed 26 cases' energies by 0.035 eV on average (1.3% of their mean size), and by at most 0.18. A finer k-mesh changed 24 cases' energies by 0.007 eV on average (0.2% of their mean size), and by at most 0.08.", "With two or more ligands on the atom, one search alone can miss a far lower form. ", "Molecules and crystals passed our check of the changes between like cases, against measured or tabulated enthalpies, which include the vibrations that these energies lack. r²SCAN+rVV10's mean errors, with their shares of the enthalpies' mean size, were 0.17 eV (5%) for 19 sublimations of halides, 0.10 eV (9%) for 13 gaseous dimers and adducts, 0.31 eV (33%) for 9 gas reactions that each exchange two to four F for Cl (half of it from InF₃ alone) and 0.33 eV (35%) for 4 reactions that form gaseous acetylacetonates. In the first two groups its values mostly lie above the enthalpies. On r²SCAN+rVV10's structures the four shares were 4, 8, 50 and 52% in HSE06-D3(BJ); 11, 10, 39 and 46% in rev-vdW-DF2; 43, 42, 41 and 53% in RPBE; 4, 5, 35 and 24% in ωB97M-V.", "Energies are electronic ones, extrapolated to no smearing, with no zero-point, thermal or entropy terms and no spin–orbit coupling. They hold for this slab and coverage, and the slab's size wasn't varied for this case.", "These are differences between minima. No barrier was calculated, nor any decomposition of the ligands, and each gas is the one written molecule, though some would condense or form larger ones."], "values": [{"quantity": "energy to take up the last ligand from its acid", "definition": "[the surface with 2 H on its Hf atom and 2 F fewer] + H₂ → [the surface with 3 H on its Hf atom and 3 F fewer] + HF", "eV": {"r²SCAN+rVV10": 1.79, "HSE06-D3(BJ)": 1.43, "rev-vdW-DF2": 1.57, "RPBE": 1.18, "ωB97M-V": 1.69}, "agreement": "The 4 methods with dispersion agree on the sign, and span 0.36 eV, or 20% of r²SCAN+rVV10's value. RPBE, without dispersion, has the same sign as r²SCAN+rVV10."}, {"quantity": "energy for the atom to leave with its ligands", "definition": "[the surface with 3 H on its Hf atom and 3 F fewer] → [the surface without its Hf atom and 4 F] + HfH₃F", "eV": {"r²SCAN+rVV10": 3.26, "HSE06-D3(BJ)": 3.08, "rev-vdW-DF2": 2.78, "RPBE": 1.53, "ωB97M-V": 3.07}, "agreement": "The 4 methods with dispersion agree on the sign, and span 0.48 eV, or 15% of r²SCAN+rVV10's value. RPBE, without dispersion, has the same sign as r²SCAN+rVV10."}, {"quantity": "energy for the atom to leave as its plain halide", "definition": "[the starting surface] → [the surface without its Hf atom and 4 F] + HfF₄", "eV": {"r²SCAN+rVV10": 2.21, "HSE06-D3(BJ)": 1.61, "rev-vdW-DF2": 1.27, "RPBE": -0.78, "ωB97M-V": 2.27}, "agreement": "The 4 methods with dispersion agree on the sign, and span 1.00 eV, or 45% of r²SCAN+rVV10's value. RPBE, without dispersion, has the opposite sign to r²SCAN+rVV10."}, {"quantity": "energy of the whole removal from this site", "definition": "[the starting surface] + 3 H₂ → [the surface without its Hf atom and 4 F] + HfH₃F + 3 HF", "eV": {"r²SCAN+rVV10": 9.21, "HSE06-D3(BJ)": 8.0, "rev-vdW-DF2": 8.09, "RPBE": 5.7, "ωB97M-V": 8.8}, "agreement": "The 4 methods with dispersion agree on the sign, and span 1.21 eV, or 13% of r²SCAN+rVV10's value. RPBE, without dispersion, has the same sign as r²SCAN+rVV10."}, {"quantity": "energy of the whole removal from the bulk crystal", "definition": "[one Hf atom's share of the bulk crystal] + 3 H₂ → HfH₃F + 3 HF", "eV": {"r²SCAN+rVV10": 9.72, "HSE06-D3(BJ)": 8.77, "rev-vdW-DF2": 8.8, "RPBE": 6.97, "ωB97M-V": 9.31}, "agreement": "The 4 methods with dispersion agree on the sign, and span 0.95 eV, or 10% of r²SCAN+rVV10's value. RPBE, without dispersion, has the same sign as r²SCAN+rVV10."}, {"quantity": "energy to take up the last ligand from another reagent", "definition": "[the surface with 2 H on its Hf atom and 2 F fewer] + SiH₄ → [the surface with 3 H on its Hf atom and 3 F fewer] + SiH₃F", "eV": {"r²SCAN+rVV10": 0.64, "HSE06-D3(BJ)": 0.44, "rev-vdW-DF2": 0.47, "RPBE": 0.21, "ωB97M-V": 0.59}, "agreement": "The 4 methods with dispersion agree on the sign, and span 0.20 eV, or 31% of r²SCAN+rVV10's value. RPBE, without dispersion, has the same sign as r²SCAN+rVV10."}, {"quantity": "energy of the whole removal from this site by that reagent", "definition": "[the starting surface] + 3 SiH₄ → [the surface without its Hf atom and 4 F] + HfH₃F + 3 SiH₃F", "eV": {"r²SCAN+rVV10": 5.74, "HSE06-D3(BJ)": 5.0, "rev-vdW-DF2": 4.79, "RPBE": 2.78, "ωB97M-V": 5.49}, "agreement": "The 4 methods with dispersion agree on the sign, and span 0.95 eV, or 17% of r²SCAN+rVV10's value. RPBE, without dispersion, has the same sign as r²SCAN+rVV10."}], "notes": ["HSE06-D3(BJ), rev-vdW-DF2 and above all RPBE put the prepared surface below the rebuilt one, which shifts their values wherever only one side is rebuilt.", "In the search for the surface with 2 H on its Hf atom and 2 F fewer, the learned potential met a form 3.25 eV below the given one, in which a ligand broke up or bonded to another atom than a metal's, and which DFT didn't calculate. That potential is unreliable where electrons pass to such a metal: it put a hydride on ZrF₄ 2.2 eV lower with its H moved to an F, which in r²SCAN+rVV10 is 2.7 eV higher.", "With 2 H, a form with a ligand on a neighbouring atom may lie lower.", "With 2 H, the Hf atom has moved 2.8 Å from its place in the rebuilt surface.", "In the search for the surface with 3 H on its Hf atom and 3 F fewer, the learned potential met a form 2.83 eV below the given one, in which a ligand broke up or bonded to another atom than a metal's, and which DFT didn't calculate. That potential is unreliable where electrons pass to such a metal: it put a hydride on ZrF₄ 2.2 eV lower with its H moved to an F, which in r²SCAN+rVV10 is 2.7 eV higher.", "With 3 H, a form with a ligand on a neighbouring atom may lie lower.", "With 3 H, 1 H lies under the surface, and no way there was calculated. So that state's energy isn't that of binding on top.", "With 3 H, the Hf atom has moved 2.8 Å from its place in the rebuilt surface."], "states": {"about": "All of these are r²SCAN+rVV10's, unless a key names another method. An atom's number is its place in the cell, and a bonded neighbour is any atom within about 1.3 times the sum of the covalent radii. A slab's gap and edges are those of the whole thin slab at its k-points, surface states and underside included, so they aren't the material's own. Where a molecule has no bound empty level, its LUMO is a state of its box. The dipole is the whole cell's, and is positive where its positive end is on top. Numbers differ from state to state. Positions are those of the reacting atom, its ligands and their bonded neighbours, or of the atoms around a vacancy, with the vacuum along +z.", "each": [{"state": "the starting surface", "formula": "Hf₃₃F₁₃₂", "other_starts_relaxed_by_dft_lie_higher_by_eV": [0.09], "bonded_neighbours_Å": {"Hf161": "F165 1.88, F150 1.98, F163 2.03, F162 2.05, F144 2.06, F164 2.07"}, "bonds_that_tie_it_to_the_surface_Å": {"Hf161": [1.98, 2.03, 2.05, 2.06, 2.07]}, "bader_charges_e": {"Hf161": 2.91}, "gap_eV": {"r²SCAN+rVV10": 5.83, "HSE06-D3(BJ)": 7.43}, "band_edges_from_the_vacuum_eV": {"r²SCAN+rVV10": {"highest_filled": -10.15, "lowest_empty": -4.32}, "HSE06-D3(BJ)": {"highest_filled": -11.32, "lowest_empty": -3.89}}, "dipole_e_Å": 0.37, "positions_Å": "F144 2.66 -0.51 17.29; F150 2.11 -2.61 18.68; Hf161 2.89 -0.89 19.29; F162 3.44 1.08 19.09; F163 0.98 -0.21 19.30; F164 4.79 -1.47 18.71; F165 3.14 -1.11 21.14"}, {"state": "the surface with 2 H on its Hf atom and 2 F fewer", "formula": "Hf₃₃H₂F₁₃₀", "other_starts_relaxed_by_dft_lie_higher_by_eV": [0.12, 0.12, 0.13, 0.17], "bonded_neighbours_Å": {"Hf161": "F163 1.87, F162 2.09, F147 2.09, F150 2.12, F140 2.19, H165 1.93, H164 1.96"}, "bonds_that_tie_it_to_the_surface_Å": {"Hf161": [2.09, 2.09, 2.12, 2.19]}, "ligands'_bonds_to_metal_atoms_Å": ["H: H164–Hf29 1.95, H164–Hf161 1.96", "H: H165–Hf29 2.07, H165–Hf161 1.93"], "rise_from_its_starting_place_Å": -0.05, "bader_charges_e": {"Hf161": 2.67, "H164": -0.51, "H165": -0.5, "sum over the ligands": -1.02}, "gap_eV": {"r²SCAN+rVV10": 4.28, "HSE06-D3(BJ)": 5.34}, "dipole_e_Å": 0.19}, {"state": "the surface with 3 H on its Hf atom and 3 F fewer", "formula": "Hf₃₃H₃F₁₂₉", "other_starts_relaxed_by_dft_lie_higher_by_eV": [0.39, 0.45, 0.55, 0.6, 0.65], "bonded_neighbours_Å": {"Hf161": "F162 1.88, F147 2.08, F140 2.09, F150 2.12, H165 1.92, H163 1.94, H164 2.01"}, "bonds_that_tie_it_to_the_surface_Å": {"Hf161": [2.08, 2.09, 2.12]}, "ligands'_bonds_to_metal_atoms_Å": ["H: H163–Hf29 1.93, H163–Hf161 1.94", "H: H164–Hf29 1.97, H164–Hf161 2.01", "H: H165–Hf29 2.02, H165–Hf161 1.92"], "rise_from_its_starting_place_Å": -0.08, "bader_charges_e": {"Hf161": 2.61, "H163": -0.51, "H164": -0.56, "H165": -0.49, "sum over the ligands": -1.57}, "gap_eV": {"r²SCAN+rVV10": 4.27, "HSE06-D3(BJ)": 5.32}, "band_edges_from_the_vacuum_eV": {"r²SCAN+rVV10": {"highest_filled": -8.85, "lowest_empty": -4.58}, "HSE06-D3(BJ)": {"highest_filled": -9.5, "lowest_empty": -4.17}}, "dipole_e_Å": 0.17, "positions_Å": "Hf29 5.81 -1.95 16.90; F140 5.71 -4.85 19.03; F147 3.25 -4.92 18.57; F150 2.39 -2.76 18.57; Hf161 4.35 -3.27 19.21; F162 4.34 -2.74 21.01; H163 6.09 -2.58 18.71; H164 4.36 -3.26 17.20; H165 4.47 -1.54 18.37"}, {"state": "H₂", "formula": "H₂", "bonded_neighbours_Å": {"H1": "H2 0.74"}, "bader_charges_e": {"H1": 0.0, "H2": 0.0}}, {"state": "HF", "formula": "HF", "bonded_neighbours_Å": {"H1": "F2 0.92"}, "bader_charges_e": {"H1": 0.72, "F2": -0.72}}, {"state": "the surface without its Hf atom and 4 F", "formula": "Hf₃₂F₁₂₈", "other_starts_relaxed_by_dft_lie_higher_by_eV": [0.29], "bonded_neighbours_Å": {"F144": "Hf24 1.88", "F149": "Hf32 1.87", "F160": "Hf29 1.87", "Hf24": "F144 1.88, F145 1.91, F123 2.11, F118 2.12, F132 2.16, F117 2.19, F133 2.23", "Hf25": "F143 1.87, F133 2.01, F119 2.02, F110 2.02, F124 2.04, F116 2.11", "Hf32": "F149 1.87, F111 2.06, F138 2.06, F135 2.07, F115 2.09, F140 2.13, F137 2.18", "Hf27": "8 F at 2.06 to 2.13"}, "gap_eV": {"r²SCAN+rVV10": 6.04, "HSE06-D3(BJ)": 7.61}, "dipole_e_Å": 0.0, "positions_Å": "Hf24 2.93 2.69 17.87; Hf25 -0.49 0.46 17.83; Hf27 2.47 -0.37 15.09; Hf32 2.19 -4.04 16.97; F144 3.65 1.93 19.43; F149 2.15 -3.84 18.83; F160 5.85 -2.02 18.85"}, {"state": "HfH₃F", "formula": "HfH₃F", "bonded_neighbours_Å": {"Hf1": "H2 1.83, H4 1.83, H3 1.83, F5 1.86"}, "bader_charges_e": {"Hf1": 2.34, "H2": -0.56, "H3": -0.56, "H4": -0.56, "F5": -0.68}, "homo_lumo_gap_eV": {"r²SCAN+rVV10": 4.92, "HSE06-D3(BJ)": 5.87}, "positions_Å": "Hf1 7.86 8.14 8.00; H2 6.52 8.11 9.23; H3 7.60 9.48 6.78; H4 8.03 6.52 7.17; F5 9.46 8.49 8.90"}, {"state": "HfF₄", "formula": "HfF₄", "bonded_neighbours_Å": {"Hf1": "F5 1.89, F2 1.89, F4 1.89, F3 1.89"}, "bader_charges_e": {"Hf1": 2.78, "F5": -0.69}}, {"state": "SiH₄", "formula": "SiH₄", "bonded_neighbours_Å": {"Si1": "H2 1.48, H4 1.48, H3 1.48, H5 1.48"}, "bader_charges_e": {"Si1": 2.77, "H5": -0.69}}, {"state": "SiH₃F", "formula": "SiH₃F", "bonded_neighbours_Å": {"Si1": "H3 1.48, H2 1.48, H4 1.48, F5 1.60"}, "bader_charges_e": {"Si1": 2.96, "H4": -0.7, "F5": -0.87}}]}, "run_times": ["r²SCAN+rVV10 relaxation in our DFT code, with the learned potential PET-MAD choosing the steps, 17 runs (160 to 165 atoms): 93 to 290 s each on 16 vCPUs (AMD EPYC, AMD EPYC 9755, Intel Xeon).", "r²SCAN+rVV10 single point in our DFT code, with a search for lower electronic states, 17 runs (160 to 165 atoms): 227 to 574 s each on 16 vCPUs (AMD EPYC, AMD EPYC 9755, Intel Xeon).", "search for low forms with the learned potential PET-MAD and D3(BJ), 9 runs (160 to 165 atoms): 2,324 to 6,063 s each on 16 vCPUs (AMD EPYC, Intel Xeon).", "search for low forms with the learned potential PET-MAD and D3(BJ) (165 atoms): 3,298 s on 32 vCPUs (AMD EPYC).", "rev-vdW-DF2 single point in our DFT code, with a search for lower electronic states, 5 runs (160 to 165 atoms): 113 to 232 s each on 16 vCPUs (AMD EPYC, AMD EPYC 9755, Intel Xeon).", "RPBE single point in our DFT code, with a search for lower electronic states, 5 runs (160 to 165 atoms): 76 to 244 s each on 16 vCPUs (AMD EPYC, AMD EPYC 9755).", "HSE06-D3(BJ) single point in our DFT code, with a search for lower electronic states, 3 runs (165 atoms): 26 to 34 s each on one H100.", "ωB97M-V single point in our DFT code, with a search for lower electronic states, 3 runs (165 atoms): 85 to 86 s each on one H100.", "search for a molecule's low forms with the learned potential OrbMol-v2, 6 runs (2 to 5 atoms): 13 to 20 s each on 8 vCPUs (AMD EPYC, Intel Xeon).", "r²SCAN+rVV10 relaxation of a molecule in our DFT code, with the learned potential OrbMol-v2 choosing the steps, 6 runs (2 to 5 atoms): 10 to 37 s each on 16 vCPUs (AMD EPYC).", "r²SCAN+rVV10 single point of a molecule in our DFT code, with a search for lower electronic states, 6 runs (2 to 5 atoms): 32 to 119 s each on 8 vCPUs (AMD EPYC).", "rev-vdW-DF2 single point of a molecule in our DFT code, with a search for lower electronic states, 6 runs (2 to 5 atoms): 16 to 40 s each on 8 vCPUs (AMD EPYC).", "RPBE single point of a molecule in our DFT code, with a search for lower electronic states, 6 runs (2 to 5 atoms): 8 to 20 s each on 8 vCPUs (AMD EPYC).", "HSE06-D3(BJ) single point of a molecule in our DFT code, with a search for lower electronic states, 5 runs (2 to 5 atoms): 19 to 42 s each on 8 vCPUs (AMD EPYC).", "ωB97M-V single point of a molecule in our DFT code, with a search for lower electronic states, 4 runs (2 to 5 atoms): 66 to 215 s each on 8 vCPUs (AMD EPYC).", "HSE06-D3(BJ) single point in our DFT code, with a search for lower electronic states, 2 runs (160 atoms): 26 to 27 s each on one H200.", "ωB97M-V single point in our DFT code, with a search for lower electronic states, 2 runs (160 atoms): 71 to 72 s each on one H200.", "a run of our DFT code that needed more memory (5 atoms): 113 s on 8 vCPUs (AMD EPYC).", "ωB97M-V single point of a molecule in our DFT code, with a search for lower electronic states (5 atoms): 19 s on one H200.", "HSE06-D3(BJ) single point of a molecule in our DFT code, with a search for lower electronic states (5 atoms): 11 s on one H200.", "ωB97M-V single point of a molecule in our DFT code, with a search for lower electronic states (5 atoms): 17 s on one H100.", "r²SCAN+rVV10 single point of the bulk crystal in our DFT code, with a search for lower electronic states (30 atoms): 32 s on 16 vCPUs (AMD EPYC).", "rev-vdW-DF2 single point of the bulk crystal in our DFT code, with a search for lower electronic states (30 atoms): 13 s on 16 vCPUs (AMD EPYC).", "RPBE single point of the bulk crystal in our DFT code, with a search for lower electronic states (30 atoms): 12 s on 16 vCPUs (AMD EPYC).", "HSE06-D3(BJ) single point of the bulk crystal in our DFT code, with a search for lower electronic states (30 atoms): 26 s on one H200.", "ωB97M-V single point of the bulk crystal in our DFT code, with a search for lower electronic states (30 atoms): 43 s on one H200."]}